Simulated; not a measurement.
{"formula": "Ba2PbO3", "space_group": "P-1", "property": "phonon spectrum", "method": {"name": "harmonic phonons by finite displacements in r²SCAN", "program": "The DFT code for the forces and phonopy 4.13 for the interpolation, with our own scripts for the force constants and sums", "known_error": "In our tests of r²SCAN on insulators without moments, the highest optical frequency at Γ, without any longitudinal shift, was typically 1.3% from the measured one (91 crystals) and the entropy at 298 K 1.2% (62), with nine in ten within about 6 and 4%, but one soft polar mode was 30% too low."}, "notes": ["The force constants are from frozen waves at 8 distinct wavevectors, on a superlattice that is at least 11 Å across.", "The LO–TO splitting is from Born charges and ε∞ found by perturbation theory with r²SCAN.", "The optical frequencies at Γ are without the shift of the longitudinal modes.", "The sums over the modes are given whether or not the crystal survives to each temperature, and leave out anharmonicity and thermal expansion.", "An instability between the calculated wavevectors could be missed, as could a weak one to a uniform strain.", "The Debye temperature is that of a Debye spectrum with the same mean frequency, and can lie far from the usual one, which rests on the sound waves.", "The dispersion's lines are in the reciprocal axes of the conventional cell, and run from Γ up to the wave that doubles the primitive cell. A point with * is interpolated, which is least sure for the lowest branches, and can make a real mode imaginary. At ζ = 0 the longitudinal modes have their shift for that direction.", "Wavevectors q are in the reciprocal axes of the conventional cell.", "The vibrations are calculated without spin–orbit coupling, which can shift them with such heavy atoms.", "The remaining notes are on the crystal's structure and ground state.", "The gap in r²SCAN is typically 20 to 30% too narrow, by our tests."], "values": {"has_imaginary_modes": false, "highest_frequency_cm-1": 574, "optical_frequencies_at_gamma_cm-1": [58, 64, 78, 78, 85, 87, 95, 97, 102, 111, 118, 119, 129, 134, 138, 149, 150, 164, 167, 196, 216, 231, 239, 252, 274, 307, 313, 404, 410, 414, 454, 524, 527], "highest_longitudinal_frequency_at_gamma_cm-1": 574, "frequencies_at_zone_boundary_cm-1": {"q = (1/2, 0, 0)": [29, 42, 59, 61, 62, 73, 73, 80, 83, 88, 92, 94, 104, 110, 118, 129, 131, 140, 145, 158, 159, 186, 201, 210, 237, 248, 261, 276, 347, 356, 402, 410, 413, 455, 549, 562], "q = (0, 0, 1/2)": [30, 36, 46, 52, 64, 71, 81, 85, 89, 93, 100, 105, 107, 114, 123, 128, 131, 138, 148, 153, 167, 171, 207, 214, 232, 255, 257, 266, 320, 329, 402, 411, 413, 511, 535, 537], "q = (1/2, 0, 1/2)": [31, 40, 56, 57, 59, 67, 71, 76, 86, 91, 95, 102, 110, 119, 128, 128, 131, 137, 146, 146, 159, 187, 190, 213, 239, 243, 273, 280, 331, 359, 408, 410, 414, 462, 547, 562], "q = (1/2, 1/2, 1/2)": [37, 45, 56, 61, 65, 71, 73, 75, 80, 84, 92, 93, 112, 114, 123, 137, 144, 145, 151, 172, 177, 191, 196, 202, 231, 239, 270, 273, 329, 346, 411, 414, 471, 487, 521, 522], "q = (0, 1/2, 0)": [40, 41, 46, 47, 63, 68, 75, 86, 87, 89, 95, 101, 109, 115, 128, 130, 135, 137, 153, 164, 169, 189, 203, 209, 249, 255, 261, 263, 302, 310, 406, 407, 484, 498, 519, 547], "q = (1/2, 1/2, 0)": [40, 47, 54, 55, 68, 71, 73, 78, 82, 82, 84, 89, 106, 116, 131, 135, 143, 144, 153, 167, 172, 189, 203, 215, 228, 240, 265, 267, 328, 348, 410, 410, 470, 483, 513, 530], "q = (0, 1/2, 1/2)": [44, 47, 57, 62, 63, 72, 73, 81, 84, 90, 100, 105, 108, 112, 119, 134, 141, 142, 144, 163, 171, 173, 208, 208, 249, 250, 261, 270, 304, 310, 401, 405, 465, 502, 520, 558]}, "dispersion_cm-1": {"(ζ, 0, 0)": {"ζ = 0": [0, 0, 0, 58, 64, 78, 78, 85, 87, 95, 97, 102, 112, 118, 123, 129, 136, 138, 149, 157, 164, 167, 203, 217, 231, 252, 274, 279, 313, 341, 404, 410, 414, 455, 527, 570], "ζ = 1/4*": [18, 26, 33, 61, 65, 74, 76, 82, 86, 92, 95, 101, 107, 109, 127, 128, 131, 139, 146, 157, 161, 179, 201, 216, 235, 252, 260, 278, 334, 349, 402, 410, 414, 455, 537, 567], "ζ = 1/2": [29, 42, 59, 61, 62, 73, 73, 80, 83, 88, 92, 94, 104, 110, 118, 129, 131, 140, 145, 158, 159, 186, 201, 210, 237, 248, 261, 276, 347, 356, 402, 410, 413, 455, 549, 562]}, "(0, ζ, 0)": {"ζ = 0": [0, 0, 0, 58, 64, 78, 80, 85, 88, 95, 97, 104, 113, 118, 119, 129, 138, 143, 149, 150, 164, 195, 199, 226, 231, 252, 255, 274, 309, 313, 404, 414, 453, 500, 527, 545], "ζ = 1/4*": [20, 23, 40, 58, 64, 70, 79, 82, 83, 90, 98, 106, 110, 120, 124, 128, 134, 142, 149, 157, 166, 194, 202, 210, 246, 251, 260, 270, 303, 312, 405, 410, 468, 500, 524, 546], "ζ = 1/2": [40, 41, 46, 47, 63, 68, 75, 86, 87, 89, 95, 101, 109, 115, 128, 130, 135, 137, 153, 164, 169, 189, 203, 209, 249, 255, 261, 263, 302, 310, 406, 407, 484, 498, 519, 547]}, "(0, 0, ζ)": {"ζ = 0": [0, 0, 0, 58, 64, 78, 78, 85, 88, 95, 97, 102, 112, 118, 124, 129, 135, 138, 149, 151, 164, 171, 214, 216, 231, 252, 274, 280, 313, 314, 404, 410, 414, 522, 527, 537], "ζ = 1/4*": [18, 22, 37, 56, 63, 74, 79, 85, 86, 95, 100, 106, 107, 114, 125, 130, 133, 138, 149, 150, 167, 169, 211, 215, 232, 254, 267, 271, 316, 323, 403, 411, 414, 515, 534, 536], "ζ = 1/2": [30, 36, 46, 52, 64, 71, 81, 85, 89, 93, 100, 105, 107, 114, 123, 128, 131, 138, 148, 153, 167, 171, 207, 214, 232, 255, 257, 266, 320, 329, 402, 411, 413, 511, 535, 537]}}, "density_of_states": {"bin_width_cm-1": 40, "percent_of_modes": [4, 17, 18, 15, 8, 7, 9, 2, 4, 0, 7, 2, 3, 4, 1]}, "mean_frequency_cm-1": 199, "mean_frequency_by_element_cm-1": {"Ba": 100, "Pb": 101, "O": 297}, "debye_temperature_of_the_mean_frequency_K": 382, "widest_gap_cm-1": 41, "branch_groups": [{"branches": 30, "range_cm-1": [0, 359], "kinetic_energy_percent": {"O": 41, "Ba": 40, "Pb": 19}}, {"branches": 6, "range_cm-1": [400, 574], "kinetic_energy_percent": {"O": 96}}], "zero_point_energy_meV_per_atom": 37.0, "vibrational_free_energy_meV_per_atom": {"50 K": 36, "100 K": 31, "200 K": 11, "298 K": -20, "600 K": -155, "1000 K": -392}, "vibrational_entropy_J_per_K_mol_atoms": {"50 K": 5.2, "100 K": 13.2, "200 K": 25.5, "298 K": 34.1, "600 K": 50.5, "1000 K": 63.0}, "isochoric_heat_capacity_J_per_K_mol_atoms": {"50 K": 8.3, "100 K": 14.8, "200 K": 20.4, "298 K": 22.5, "600 K": 24.3, "1000 K": 24.7}, "isochoric_specific_heat_at_298_K_J_per_g_K": 0.255, "mean_on_site_force_constant_N_per_m": {"Ba": 98, "Pb": 215, "O": 101}, "rms_displacement_along_one_axis_at_298_K_Å": {"Ba": 0.109, "Pb": 0.106, "O": 0.131}, "rms_displacement_along_one_axis_at_0_K_Å": {"Ba": 0.039, "Pb": 0.035, "O": 0.069}, "rms_displacement_by_axis_at_298_K_Å": {"Ba": {"a": 0.119, "b": 0.104, "c": 0.1}, "Pb": {"a": 0.103, "b": 0.111, "c": 0.102}, "O": {"a": 0.138, "b": 0.124, "c": 0.125}}}, "structure": {"cell": {"a": 5.896, "b": 6.579, "c": 7.257, "alpha": 89.53, "beta": 106.11, "gamma": 95.79}, "sites": [["Ba", "2i", 0.104, 0.2623, 0.123], ["Ba", "2i", 0.195, 0.7877, 0.504], ["Pb", "2i", 0.4034, 0.2857, 0.7708], ["O", "2i", 0.1239, 0.4859, 0.7526], ["O", "2i", 0.1427, 0.0382, 0.8001], ["O", "2i", 0.3382, 0.2099, 0.4671]], "relaxed_in": "r²SCAN", "starting_structure": "a calculated one from the Alexandria database"}, "ground_state": {"method": "r²SCAN", "program": "dft", "energy_above_hull_meV_per_atom": 42, "magnetic_order": "none"}, "notes_on_the_results": {"notes": ["The zone's boundary is listed only where a wave doubles the cell. The softest mode there has 48% of its kinetic energy on Ba and 44% on Pb."]}, "run_times": {"this_property": ["r²SCAN single point, 37 runs (12 atoms, 64 k-points): 9 to 16 s each on 4 vCPUs (AMD EPYC), summing to 6.8 min.", "r²SCAN single point, 126 runs (24 atoms, 32 k-points): 8 to 27 s each on 16 vCPUs, summing to 34 min.", "r²SCAN DFPT permittivity and Born charges with their ground state (12 atoms, 45 k-points, further k-points of its own for the field's response): 25 s on 16 vCPUs (Intel Xeon).", "phonopy, phonon spectrum and thermal properties from given force constants (12 atoms): 5 s on 4 vCPUs (AMD EPYC).", "phonopy, phonon density of states from given force constants (12 atoms): 3 s on 4 vCPUs (AMD EPYC).", "phonopy, phonon dispersion from given force constants (12 atoms): 2 s on 4 vCPUs (AMD EPYC).", "Together these used 9.7 vCPU-hours."]}}